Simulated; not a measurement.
{"formula": "Bi2MnTe4", "space_group": "R-3m", "property": "the optical frequencies, with the atoms that move in each", "method": {"name": "lattice dynamics at Γ, starting from the crystal as relaxed in r²SCANh", "program": "our DFT code", "as_run": ["Our DFT code calculated the vibrations at Γ from displacements in r²SCANh, for the relaxed crystal, in its magnetic order. The force constants come from a coarser k-mesh than usual, on which soft polar vibrations come out too soft."], "in_general": "The harmonic frequencies at the zone centre of the primitive cell are calculated in the ground state's own method and magnetic order, for a metal or an insulator. They leave out the longitudinal shift, anharmonicity and the rest of the zone, so they can't show that a crystal is stable. Against 15 or more crystals' measurements, r²SCAN's and HSE06's highest frequency was typically 2 or 3% off, more if soft. Our DFT code gives the force constants, or VASP the forces on displaced atoms, from which our own scripts take them. The scripts impose the crystal's symmetry and the acoustic sum rule, and find the modes."}, "notes": ["Our DFT code calculated the vibrations at Γ from displacements in r²SCANh, for the relaxed crystal, in its magnetic order. The force constants come from a coarser k-mesh than usual, on which soft polar vibrations come out too soft."], "caution": "Some of these results are doubtful; see the notes after them.", "structure": {"cell": {"a": 4.336, "c": 42.679}, "sites": [["Bi", "6c", 0, 0, 0.4201], ["Mn", "3a", 0, 0, 0], ["Te", "6c", 0, 0, 0.1269], ["Te", "6c", 0, 0, 0.2966]], "relaxed_in": "r²SCANh", "starting_structure": "a measured one from the Crystallography Open Database"}, "values": {"lowest_optical_vibration_at_Γ_in_cm⁻¹": null, "highest_vibration_at_Γ_without_the_longitudinal_shift_in_cm⁻¹": null}, "notes_on_the_results": {"notes": ["This tool's values are printed only as calculated, and are too unsure to count as results. It has a soft vibration that may be polar, which may need a finer k-mesh than is used for a cell of this size.", "Optical vibrations at Γ in cm⁻¹, each with the element that has the largest share of its kinetic energy: 26 (×2, 65% Bi), 44 (52% Bi), 50 (×2, 54% Te), 61 (×2, 80% Te), 88 (79% Te), 92 (×2, 54% Te), 110 (×2, 85% Te), 121 (99% Te), 126 (×2, 53% Mn), 138 (44% Te), 151 (53% Te), 159 (55% Mn). In a polar crystal these are the transverse frequencies.", "Each element's frequency in cm⁻¹, if one of its atoms moved in every primitive cell, all in step, with the other atoms held, as a root mean square over sites and directions: Bi 76, Mn 121 and Te 91. The root mean square of all the frequencies at Γ, with the three acoustic ones as zero, is 92 cm⁻¹."]}, "run_times": {"this_calculation": ["Our DFT code, r²SCANh finite-difference Γ-point phonons with their ground state (14 atoms, 16 k-points, spin-polarised): 32 min on 32 vCPUs (AMD EPYC)."]}}